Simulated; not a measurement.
{"formula": "TiSn", "space_group": "Pnma", "property": "relaxed structure and formation energy", "method": {"name": "r²SCAN", "program": "dft", "known_error": "On alloys and other crystals with few anions or none in our tests, it missed measured formation enthalpies by 0.05 eV per atom and volumes by 1.5% on average. Its competing phases and elements may have used any of our builds. Put on one zero, their energies agreed within 0.13 meV per atom in nine of ten, but about one magnetic run in fifty ended in another state."}, "notes": ["A learned potential took the relaxation's first steps, and DFT finished it. No distortion of lower symmetry was looked for, except any that an order of spins or orbitals brings, so the crystal may be unstable against one.", "The values with spin–orbit coupling rest on a further run, with no atom moved. All the others leave it out.", "The hull is built from a list of measured and predicted phases of these elements, in the same method. Most of those were relaxed by a learned potential and then loosely by DFT, which in a few left the potential's cell as it was.", "In our tests the cohesive energies of 22 transition metals missed by 0.4 eV per atom on average, and a compound carries its elements' errors in proportion.", "The states at the Fermi level are averaged over about 0.1 eV.", "The formation energy is relative to ω-Ti (lower in r²SCAN than its usual form) and grey Sn.", "Our list of phases has no other structure of this formula, so none was compared.", "r²SCAN puts grey tin, the reference for Sn, about 0.1 eV per atom too far below white tin, the metal (against the real difference in Mehl et al., arXiv:2010.07168). So a metal's formation energy can be about 0.1 eV too high for each Sn atom, as our fit to measured intermetallics also finds, with a wide scatter. That changes its energy above the hull only where elemental Sn is a competing phase."], "values": {"formation_energy_eV_per_atom": -0.187, "energy_above_hull_meV_per_atom": 181, "cohesive_energy_eV_per_atom": 4.16, "band_gap_eV": 0.0, "states_at_fermi_level_per_eV_per_atom": 0.31, "unenhanced_sommerfeld_coefficient_mJ_per_K2_per_mol_of_atoms": 0.73, "density_g_per_cm3": 6.85, "volume_Å3_per_atom": 20.18, "magnetic_order": "none", "formation_energy_with_spin_orbit_eV_per_atom": -0.188, "band_gap_with_spin_orbit_eV": 0.0, "states_at_fermi_level_with_spin_orbit_per_eV_per_atom": 0.31, "dimensions_of_bonding": 3, "is_polar": false, "nearest_neighbours_Å": {"Ti–Sn": 2.76}, "neighbours": {"Ti": "7 Sn at 2.76 to 3.13 Å", "Sn": "7 Ti at 2.76 to 3.13 Å and 2 Sn at 2.94 Å"}, "shortest_distances_of_other_pairs_Å": {"Ti–Ti": 3.55}, "lowest_mixture_of_other_formulas": [{"formula": "Ti6Sn5", "space_group": "P6_3/mmc", "share_of_atoms": 0.688, "formation_energy_eV_per_atom": -0.397, "structure_is_from": "the Materials Project"}, {"formula": "Ti2Sn3", "space_group": "Cmce", "share_of_atoms": 0.312, "formation_energy_eV_per_atom": -0.303, "structure_is_from": "the Materials Project"}], "energy_above_that_mixture_meV_per_atom": 181}, "structure": {"cell": {"a": 7.087, "b": 4.177, "c": 5.453}, "sites": [["Ti", "4c", 0.1877, 0.25, 0.1515], ["Sn", "4c", 0.0482, 0.25, 0.6795]], "relaxed_in": "r²SCAN", "before_relaxation": {"source": "a guess, made by putting other elements into a structure that a learned potential had relaxed, and scaling its cell", "space_group": "Pnma", "cell": {"a": 7.142, "b": 4.006, "c": 5.415}, "sites": [["Ti", "4c", 0.1823, 0.25, 0.1363], ["Sn", "4c", 0.047, 0.25, 0.6623]]}}, "notes_on_the_results": {"notes": ["No lower state came from starting with parallel spins."]}, "run_times": {"relaxation_and_ground_state": ["The learned potential PET-MAD, first guess at the structure, which DFT may not use (8 atoms): 11 s on 4 vCPUs (AMD EPYC).", "r²SCAN single point, 5 runs (8 atoms): from 6 s (200 k-points, light settings) to 13 s (200 k-points, spin-polarised, light settings) on 4 vCPUs (AMD EPYC), summing to 52 s.", "r²SCAN relaxation (8 atoms, 224 k-points, 6 steps): 8 s on 16 vCPUs (AMD EPYC).", "r²SCAN single point with band energies (8 atoms, 280 k-points, bands at 250 k-points): 7 s on 16 vCPUs (AMD EPYC).", "r²SCAN single point with density of states (8 atoms, 120 k-points, 960-point k-mesh for the density of states): 17 s on 4 vCPUs (AMD EPYC).", "r²SCAN+SOC single point with density of states (8 atoms, 120 k-points, 960-point k-mesh for the density of states): 2.0 min on 16 vCPUs (Intel Xeon).", "Together these used 41 vCPU-minutes."]}}